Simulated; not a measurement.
{"formula": "Ca2Mg3Pt2In", "space_group": "Cm", "property": "Bader charges", "method": {"name": "r²SCAN, with Bader's analysis of the density", "program": "our DFT code", "known_error": "In our tests on over 100 crystals, our DFT code's and VASP's mean charges of an element differed by 0.01 e in the median, and by about 0.3 e at most, in perchlorates, where our DFT code's match a calculation with all the electrons."}, "notes": ["Sites are numbered by element in the order of the structure's list, and are given only where an element's atoms differ by 0.05 e or more.", "A Bader charge is not an oxidation state: in a salt it's usually smaller, and in an alloy it also counts how the atoms share the space.", "Our own script averages the atoms' charges, and gives any maximum of the density on a bond between two like atoms of a non-metal or metalloid to those atoms.", "Electrons between the atoms, as in an electride, count as an atom's unless the density has a maximum there.", "The values leave out spin–orbit coupling."], "structure": {"cell": {"a": 10.456, "b": 4.262, "c": 8.1, "beta": 90.39}, "sites": [["Ca", "2a", 0, 0, 0], ["Ca", "2a", 0.1182, 0, 0.5052], ["Mg", "2a", 0.3958, 0, 0.3112], ["Mg", "2a", 0.7167, 0, 0.1939], ["Mg", "2a", 0.7166, 0, 0.8093], ["Pt", "2a", 0.2852, 0, 0.0025], ["Pt", "2a", 0.8297, 0, 0.501], ["In", "2a", 0.4153, 0, 0.6987]], "relaxed_in": "r²SCAN", "starting_structure": "a calculated one from the Open Quantum Materials Database"}, "values": {"mean_charges_e": {"Ca": 1.36, "Mg": 1.22, "Pt": -2.93, "In": -0.51}, "charges_of_unlike_sites_e": {"Mg1": 1.13, "Mg2": 1.14, "Mg3": 1.39, "Pt1": -3.14, "Pt2": -2.73}, "mean_basin_volumes_Å3": {"Ca": 15.2, "Mg": 11.1, "Pt": 42.8, "In": 31.3}}, "ground_state": {"method": "r²SCAN", "program": "our DFT code", "energy_above_hull_meV_per_atom": 28, "magnetic_order": "none"}, "run_times": {"this_property": ["Our DFT code, r²SCAN single point with Bader charges (8 atoms, 480 k-points): 17 s on 16 vCPUs (AMD EPYC)."]}}